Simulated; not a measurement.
{"formula": "Ca3In2As4", "space_group": "Pnnm", "property": "band gap", "method": {"name": "HSE06, without phonons or spin–orbit coupling, but for the values that name the coupling", "program": "dft"}, "notes": ["In our tests on 16 gaps under 4 eV, HSE06 with the coupling was 0.2 eV narrower than measured on average, and it can be 1 eV narrower in an ionic crystal."], "caution": "The crystal's structure or ground state is in some doubt; see the notes after the results.", "structure": {"cell": {"a": 6.606, "b": 16.095, "c": 4.314}, "sites": [["Ca", "2a", 0, 0, 0], ["Ca", "4g", 0.2779, 0.1954, 0], ["In", "4g", 0.14, 0.4117, 0], ["As", "4g", 0.2289, 0.827, 0], ["As", "4g", 0.2576, 0.5708, 0]], "relaxed_in": "r²SCAN+rVV10", "starting_structure": "a calculated one from the Materials Project"}, "values": {"band_gap_eV": 0.88, "gap_type": "direct", "valence_top_at": "Γ", "conduction_bottom_at": "Γ", "least_direct_gap_eV": 0.88, "band_gap_with_spin_orbit_eV": 0.83}, "ground_state": {"method": "r²SCAN+rVV10", "program": "dft", "energy_above_hull_meV_per_atom": 0, "band_gap_eV": 0.66, "magnetic_order": "none"}, "notes_on_the_results": {"notes": ["The gap with spin–orbit coupling is HSE06's, less the 0.05 eV that the coupling takes from the gap in r²SCAN on this structure.", "The remaining notes are on the crystal's structure and ground state.", "Learned potentials relaxed some other structures of this formula and put them higher, and DFT didn't calculate them, so one may still be lower."], "on_the_method": {"known_error": "In our tests on 27 semiconductors to which it gave under 1 eV, HSE06 missed the measured gap by 0.2 eV on average."}}, "run_times": {"this_property": ["HSE06 single point with band energies (18 atoms, 32 k-points, bands at 1 k-point): 25 s on 32 vCPUs (AMD EPYC).", "r²SCAN single point, 2 runs (18 atoms): 15 s (24 k-points) and 22 s (84 k-points) on 4 vCPUs (AMD EPYC).", "r²SCAN single point with band energies (18 atoms, 48 k-points, bands at 90 k-points): 24 s on 16 vCPUs (AMD EPYC).", "r²SCAN single point with band energies (18 atoms, 48 k-points, bands at 4 k-points): 20 s on 4 vCPUs (AMD EPYC).", "r²SCAN+SOC single point with band energies (18 atoms, 32 k-points, with a search for the band edges over many further k-points): 26 s on 16 vCPUs (AMD EPYC).", "Together these used 30 vCPU-minutes.", "Of these, the runs added for a study of the band edges with spin–orbit coupling (methods run: r²SCAN, r²SCAN+SOC) used 17 vCPU-minutes.", "A calculation may also rest on runs that weren't added for it."]}}